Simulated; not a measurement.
{"formula": "NiCl6F2", "space_group": "C2/m", "property": "relaxed structure and formation energy", "method": {"name": "r²SCAN+U+rVV10 (U = 2.4 eV on Ni)", "program": "dft", "known_error": "On oxides and halides with a U in our tests, it missed measured formation enthalpies by 0.03 eV per atom and volumes by 2% on average. Its competing phases and elements may have used any of our builds. Put on one zero, their energies agreed within 0.13 meV per atom in nine of ten, but about one magnetic run in fifty ended in another state."}, "notes": ["DFT took every step of the relaxation. No distortion of lower symmetry was looked for, except any that an order of spins or orbitals brings, so the crystal may be unstable against one.", "The hull is built from a list of measured and predicted phases of these elements, in the same method. Most of those were relaxed by a learned potential and then loosely by DFT, which in a few left the potential's cell as it was.", "The energies of the metals with a U, and of O₂, F₂ and Cl₂, each have a shift that is fitted to measured formation enthalpies.", "In our tests on fluorides of Cr and Co, the method favoured the metal's higher valence by about 0.2 eV per metal atom, which bears on the energy above the hull.", "The states at the Fermi level are averaged over about 0.1 eV.", "A label such as Cl1 counts that element's sites, in the structure's order.", "The formation energy is relative to Ni's fitted energy, Cl₂'s fitted energy and F₂'s fitted energy.", "Our list of phases has no other structure of this formula, so none was compared.", "r²SCAN+U+rVV10 can choose the wrong magnetic order, or give one to a crystal that really has none."], "caution": "Some of these results are doubtful; see the notes after them.", "structure": {"cell": {"a": 16.26, "b": 2.95, "c": 7.691, "beta": 99.28}, "sites": [["Ni", "2a", 0, 0, 0], ["Cl", "4i", 0.1483, 0, 0.4213], ["Cl", "4i", 0.15, 0, 0.6823], ["Cl", "4i", 0.1527, 0, 0.0535], ["F", "4i", 0.4997, 0, 0.1636]], "relaxed_in": "r²SCAN+U+rVV10 (U = 2.4 eV on Ni)", "before_relaxation": {"source": "a calculated one from the Alexandria database", "space_group": "P-1", "cell": {"a": 2.978, "b": 7.998, "c": 8.992, "alpha": 98.54, "beta": 98.46, "gamma": 90.61}, "sites": [["Ni", "1a", 0, 0, 0], ["Cl", "2i", 0.1166, 0.4414, 0.2815], ["Cl", "2i", 0.1258, 0.698, 0.2903], ["Cl", "2i", 0.1312, 0.0189, 0.291], ["F", "2i", 0.4887, 0.8378, 0.9844]]}}, "values": {"formation_energy_eV_per_atom": -0.605, "energy_above_hull_meV_per_atom": 159, "band_gap_eV": 0.0, "states_at_fermi_level_per_eV_per_atom": 0.29, "unenhanced_sommerfeld_coefficient_mJ_per_K2_per_mol_of_atoms": 0.69, "density_g_per_cm3": 2.82, "volume_Å3_per_atom": 20.23, "magnetic_order": "ferromagnetic", "kind_of_order_is_decided_in_this_method": false, "net_moment_μB_per_formula_unit": 1.83, "dimensions_of_bonding": 1, "is_polar": false, "nearest_neighbours_Å": {"Ni–F": 1.94, "Cl–Cl": 2.0, "Ni–Cl": 2.45}, "neighbours": {"Ni": "4 F at 1.94 Å and 2 Cl at 2.45 Å [NiF₄Cl₂ octahedron, angles 81 to 99°]", "Cl1": "1 Cl at 2.00 Å", "Cl2": "1 Cl at 2.00 Å", "Cl3": "1 Ni at 2.45 Å", "F": "2 Ni at 1.94 Å (99° apart)"}, "shortest_distances_of_other_pairs_Å": {"Ni–Ni": 2.95}, "lowest_mixture_of_other_formulas": [{"formula": "Cl2", "share_of_atoms": 0.667}, {"formula": "NiF2", "space_group": "P4_2/mnm", "share_of_atoms": 0.333, "formation_energy_eV_per_atom": -2.294, "structure_is_from": "the Materials Project"}], "energy_above_that_mixture_meV_per_atom": 159, "lower_form_from_a_second_start": {"space_group": "P-1", "cell": {"a": 5.957, "b": 8.205, "c": 8.662, "alpha": 107.32, "beta": 99.96, "gamma": 100.5}, "sites": [["Ni", "2i", 0.2477, 0.0003, 0.4999], ["Cl", "2i", 0.1347, 0.6867, 0.4497], ["Cl", "2i", 0.1596, 0.1812, 0.9557], ["Cl", "2i", 0.2409, 0.2618, 0.2056], ["Cl", "2i", 0.2577, 0.7426, 0.7958], ["Cl", "2i", 0.3168, 0.3146, 0.5509], ["Cl", "2i", 0.3413, 0.8215, 0.0455], ["F", "2i", 0.0494, 0.0337, 0.6623], ["F", "2i", 0.4515, 0.9657, 0.3411]]}}, "notes_on_the_results": {"notes": ["Another state ties with parallel spins, which are shown by convention.", "A second start reached a lower form with another magnetic state, so the kind of order isn't decided.", "The crystal's relaxation began in space group P-1 with 9 atoms in the primitive cell, and ended within 0.03 Å of the higher symmetry of space group C2/m.", "Through its 2 Cl and 4 F, Ni shares edges with 2 Ni.", "The strongest bonds, judged by their lengths, form chains and separate Cl₂ groups, and the shortest contact between those is Cl–Cl at 2.84 Å.", "Started from a learned potential's guess instead, DFT relaxes the crystal into another form, with space group P-1 and 21.42 Å³ per atom, which is 15 meV per atom lower, and which the energy above the hull doesn't count. That form is antiferromagnetic, with moments of up to 1.71 μB within atomic spheres.", "Neighbours in that form: Ni has 4 F at 1.98 Å and 2 Cl at 2.42 and 2.43 Å [NiF₄Cl₂ octahedron, angles 81 to 98°]. Cl1 and Cl5 have 1 Ni at 2.42 to 2.43 Å and 1 Cl at 2.69 Å (Ni–Cl–Cl 93°). Cl2, Cl3, Cl4 and Cl6 have 1 Cl at 2.01 Å. F1 and F2 have 2 Ni at 1.98 Å (96 to 99° apart). The shortest Ni–Ni distance is 2.95 Å.", "In that form the strongest bonds, judged by their lengths, form chains and separate Cl₂ groups, and the shortest contact between those is Cl–F at 2.38 Å.", "The other values and the later notes are of the crystal, and not of that form.", "The magnetic order is undecided, since the lowest states are too close to rank with confidence.", "Occupations of the d shells' natural orbitals, out of 1 for each spin, with U = 2.4 eV on Ni: Ni, majority 1.00 × 2, 0.99 × 2, 0.91 and minority 1.00 × 2, 0.99, 0.15, 0.14.", "The electrons with a U may settle in several states, and this is the lowest that a search found in this cell.", "Its electrons could fill whole bands, but these overlap the next by at least 1.59 eV.", "The crystal comes out as a metal with its U, which suits insulators: a U favours moments, and an order of charges or orbitals that would open a gap can be missed."]}, "run_times": {"relaxation_and_ground_state": ["The learned potential PET-OMat, first guess at the structure, which DFT may not use (9 atoms): 11 s on 4 vCPUs (AMD EPYC).", "r²SCAN+U+rVV10 single point, 11 runs (9 atoms, spin-polarised): from 12 s (40 k-points) to 22 s (48 k-points) on 4 vCPUs, summing to 2.8 min.", "r²SCAN+U+rVV10 single point, 35 runs (light settings): from 6 s (9 atoms, 144 k-points) to 40 s (36 atoms, 48 k-points, spin-polarised) on 16 vCPUs (AMD EPYC), summing to 10 min.", "r²SCAN+U+rVV10 search for the lowest filling of the orbitals, 3 runs (9 atoms, 20 k-points, spin-polarised, light settings): 14 to 25 s each on 4 vCPUs (Intel Xeon), summing to 62 s.", "r²SCAN+U+rVV10 search for the lowest filling of the orbitals (36 atoms, 4 k-points, spin-polarised, light settings): 29 s on 16 vCPUs (AMD EPYC).", "r²SCAN+U+rVV10 relaxation, 16 runs (spin-polarised): from 15 s (9 atoms, 90 k-points, 5 steps) to 2.7 min (36 atoms, 36 k-points, 11 steps) on 16 vCPUs, summing to 19 min.", "r²SCAN+U+rVV10 single point (9 atoms, 32 k-points, spin-polarised, light settings): 26 s on 4 vCPUs (Intel Xeon).", "r²SCAN+U+rVV10 single point with band energies (9 atoms, 612 k-points, bands at 637 k-points, spin-polarised): 38 s on 16 vCPUs (AMD EPYC).", "Together these used 8.2 vCPU-hours."]}}